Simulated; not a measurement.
{"formula": "Cu2CdSiTeSe3", "space_group": "Cm", "property": "Seebeck coefficient against doping and temperature", "of": {"carriers": "electrons"}, "method": {"name": "Boltzmann equation at a constant relaxation time, on r²SCAN's bands with spin–orbit coupling", "program": "The DFT code and BoltzTraP2 26.3.1", "known_error": "In our tests on 18 doped crystals with gaps under 1 eV in r²SCAN, it missed 76 measured coefficients by 24 μV/K in the median, and nine in ten by under 100."}, "notes": ["BoltzTraP2 interpolated the bands from 358 k-points that symmetry leaves distinct, and misses further points near the edges by about 1 meV.", "Each mass is that of one parabolic band with as many electrons and the same conductivity or Seebeck coefficient. Those are of the electrons alone, and count the undoped crystal's own among them.", "The values without an axis are for grains of all orientations side by side. In so low a symmetry the axes are the conductivity's principal ones, which are found anew at each doping and temperature.", "While one sign of carrier conducts, the coefficient depends on how the relaxation time changes with energy, and not on its length. The second set of values has scattering in proportion to the density of states, which in doped crystals missed measurements by more, nearly always falling short, and sometimes had the wrong sign.", "Doping only moves the Fermi level in the static crystal's bands, which is crude at 10²¹ per cm³. Phonon drag and polarons are left out, and whether the crystal can be so doped or so heated isn't calculated.", "The remaining notes are on the crystal's structure and ground state.", "r²SCAN puts Cu's and Ag's filled d levels too high, so such a compound's gap is typically 0.6 to 1.1 eV too narrow, and can close."], "caution": "Some of these results are doubtful; see the notes after them.", "structure": {"cell": {"a": 8.287, "b": 8.237, "c": 6.878, "beta": 126.03}, "sites": [["Cu", "4b", 0, 0.2373, 0], ["Cd", "2a", 0.4943, 0, 0.4776], ["Si", "2a", 0.9767, 0, 0.4798], ["Te", "2a", 0.3524, 0, 0.7599], ["Se", "2a", 0.8913, 0, 0.7448], ["Se", "4b", 0.3576, 0.2779, 0.2237]], "relaxed_in": "r²SCAN", "starting_structure": "a calculated one from the Open Quantum Materials Database"}, "values": {"net_doping_per_cm3": [1e+18, 1e+19, 1e+20, 1e+21], "seebeck_coefficient_microvolt_per_K": {"300 K": [-216, -76, -43, null], "600 K": [-315, -149, -81, null], "900 K": [-325, -218, -119, null]}, "seebeck_coefficient_with_scattering_by_density_of_states_microvolt_per_K": {"300 K": [-162, -34, 0, null], "600 K": [-244, -75, 6, null], "900 K": [-276, -118, -3, null]}, "seebeck_coefficient_by_axis_microvolt_per_K": {"best conducting": {"300 K": [-215, -75, -50, null], "600 K": [-312, -157, -94, null], "900 K": [-321, -233, -135, null]}, "second": {"300 K": [-218, -78, -37, null], "600 K": [-321, -144, -72, null], "900 K": [-326, -209, -107, null]}, "third": {"300 K": [-216, -75, -37, null], "600 K": [-312, -144, -71, null], "900 K": [-330, -208, -106, null]}}, "conductivity_over_relaxation_time_1e18_per_ohm_m_s": {"300 K": [0.23, 1.9, 11, null], "600 K": [0.2, 1.7, 11, null], "900 K": [0.23, 1.5, 10, null]}, "conductivity_over_relaxation_time_by_axis_1e18_per_ohm_m_s": {"best conducting": {"300 K": [0.24, 2.0, 14, null], "600 K": [0.2, 1.8, 14, null], "900 K": [0.25, 1.7, 13, null]}, "second": {"300 K": [0.23, 2.0, 11, null], "600 K": [0.2, 1.8, 10, null], "900 K": [0.23, 1.5, 9.5, null]}, "third": {"300 K": [0.21, 1.8, 9.5, null], "600 K": [0.18, 1.6, 9.0, null], "900 K": [0.2, 1.4, 8.5, null]}}, "undoped_seebeck_coefficient_microvolt_per_K": {"600 K": -384, "900 K": -262}, "undoped_seebeck_coefficient_with_scattering_by_density_of_states_microvolt_per_K": {"600 K": -520, "900 K": -331}, "undoped_seebeck_coefficient_by_axis_microvolt_per_K": {"best conducting": {"600 K": -310, "900 K": -217}, "second": {"600 K": -403, "900 K": -281}, "third": {"600 K": -454, "900 K": -297}}, "undoped_conductivity_over_relaxation_time_1e18_per_ohm_m_s": {"600 K": 0.0082, "900 K": 0.13}, "undoped_conductivity_over_relaxation_time_by_axis_1e18_per_ohm_m_s": {"best conducting": {"600 K": 0.0089, "900 K": 0.15}, "second": {"600 K": 0.0083, "900 K": 0.13}, "third": {"600 K": 0.0073, "900 K": 0.11}}, "undoped_carriers_of_each_sign_per_cm3": {"600 K": 3.5e+16, "900 K": 6.7e+17}, "fermi_level_above_the_conduction_band_bottom_eV": {"300 K": [0.01, 0.13, 0.39, null], "600 K": [-0.05, 0.1, 0.37, null], "900 K": [-0.12, 0.06, 0.34, null]}, "conductivity_mass_in_electron_masses": {"300 K": [0.12, 0.15, 0.25, null], "600 K": [0.14, 0.16, 0.26, null], "900 K": [0.17, 0.19, 0.27, null]}, "seebeck_mass_in_electron_masses": {"300 K": [0.11, 0.12, 0.31, null], "600 K": [0.12, 0.14, 0.3, null], "900 K": [0.16, 0.17, 0.32, null]}, "highest_power_factor_over_relaxation_time_1e10_W_per_m_K2_s": {"300 K": 2.1, "600 K": 8.3, "900 K": 18}, "doping_at_that_power_factor_per_cm3": {"300 K": 2e+20, "600 K": 2e+20, "900 K": 3e+20}, "seebeck_coefficient_at_that_power_factor_microvolt_per_K": {"300 K": -37, "600 K": -63, "900 K": -91}, "with_a_coefficient_of_at_least_100_microvolt_per_K": {"highest_power_factor_over_relaxation_time_1e10_W_per_m_K2_s": {"300 K": 1.2, "600 K": 5.0, "900 K": 17}, "doping_at_that_power_factor_per_cm3": {"300 K": 3e+18, "600 K": 4e+19, "900 K": 2e+20}, "seebeck_coefficient_at_that_power_factor_microvolt_per_K": {"300 K": -133, "600 K": -100, "900 K": -101}}, "gap_of_these_bands_eV": 0.63}, "ground_state": {"method": "r²SCAN", "program": "dft", "energy_above_hull_meV_per_atom": 21, "magnetic_order": "none"}, "notes_on_the_results": {"notes": ["The undoped crystal's own electrons and holes change the coefficient by 10 μV/K or more up to 10¹⁸ per cm³ at 900 K, and the second set's often at heavier doping and lower temperature too. Those values hang on the gap, and on giving electrons and holes the same relaxation time. r²SCAN usually makes a gap too narrow. HSE06 gives these bands a gap of 1.28 eV.", "The bands have a gap of 0.63 eV, against a gap of 0.69 eV without spin–orbit coupling.", "Within 0.3 eV of their bottom, the conduction bands have minima at Γ (one valley) and at the zone-boundary point k = (0, 1, 0) (one valley, 0.29 eV higher). Here k is in the reciprocal axes of the conventional cell. Valleys with a barrier of under 15 meV between them count as one.", "The undoped values hang on the gap, and the coefficient above all on the assumption that electrons and holes have the same relaxation time. At 600 K they hold only for a perfect crystal, since a real one's defects can outnumber so few carriers. At 300 K the gap is too wide for the sums to give them.", "A null Seebeck coefficient at one doping is where the Fermi level would lie over 0.5 eV beyond the gap, which wasn't calculated.", "The highest power factor is sought among the dopings of 10¹⁷ to 10²¹ per cm³ that give the coefficient the carriers' own sign, and leave the Fermi level within 0.5 eV of the gap. At 600 and 900 K it is still rising at one of those limits. At 300, 600 and 900 K its coefficient is under 100 μV/K in size, so the carriers' own conduction of heat would leave a poor thermoelectric."]}, "run_times": {"this_property": ["r²SCAN+SOC single point with band energies, 4 runs (8 atoms, 5×5×5 k-mesh): from 35 s (bands at 42 k-points) to 66 s (bands at 183 k-points) on 16 vCPUs (AMD EPYC), summing to 3.4 min.", "BoltzTraP2, band interpolation and Boltzmann transport (8 atoms, 12 bands, 358 irreducible k-points): 21 s on 4 vCPUs (Intel Xeon).", "BoltzTraP2, band interpolation and search for valleys (8 atoms, 12 bands, 358 irreducible k-points): 22 s on 4 vCPUs (Intel Xeon).", "Together these used 58 vCPU-minutes."]}}